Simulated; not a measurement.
{"material": "P4/mmm FePt(001) on Fm-3m Cu(100)", "family": "joints between two conductors", "design": {"substrate": "Cu", "film": "FePt", "fit": 1}, "method": "One abrupt interface between two stoichiometric slabs in vacuum, at 0 K, with the film strained to the substrate. Indices are on the axes of each space group's standard setting. Each crystal was relaxed beforehand in r²SCAN+rVV10 in VASP. The learned potential PET-MAD ranked its faces and endings, and with D3 chose the arrangement, and but for magnetic metals and some other magnets set the film's thinning and inner displacements and each slab's far face, which DFT holds as they are. r²SCAN+rVV10 in our DFT code (PAW, 480 eV, dipole correction) relaxed up to 6 Å on each side of the interface, and the same atoms of each slab alone, for up to three pairs of endings. The values are those of the pair with the highest work of separation less the cost of its two cuts, which is the potential's less what the bare slabs gain in DFT.", "check_against_measurements": {"summary": "The works were compared with published values for 30 pairs. The 6 pairs of solid elements, whose values rest on estimated surface energies, were 0.27 J/m² off (root mean square), but the 24 of a metal on a carbide, nitride or boride, mostly measured as liquid drops and then raised by 28% (the median by which the solid metals' calculated surface energies exceed their liquids' measured surface tensions), were 1.3 J/m² too high on average, and their differences hardly beat predicting none (1.15 against 1.26 J/m²). The work functions of 41 faces, nearly all of elements, were 0.31 eV off, and 0.11 eV too low on average. Works between other compounds, and the distance, are unchecked. About a fifth of the library was added after this comparison: most of its magnets, ordered alloys and semimetals, every crystal of over 24 atoms, and those with Pr, Nd or a noble gas.", "properties": {"work of separation": {"bar": "missed, with an error in a change of 1.18 J/m², against a bar of 0.45 and 1.44 for predicting no change", "least_change_taken_as_resolved": "1.45 J/m²"}, "contact potential": {"bar": "missed, with an error in a change of 0.41 eV, against a bar of 0.30 and 0.82 for predicting no change", "least_change_taken_as_resolved": "0.45 eV"}}}, "warnings": ["Nothing tests how far the two crystals would react in time, or whether this interface could be grown. Other faces, endings or oxygen contents can give very different values."], "substrate": {"formula": "Cu", "space_group": "Fm-3m", "lattice_lengths_A": [3.569, 3.569, 3.569], "face": "(100)", "cells_in_the_ending": 1, "outer_planes_before_relaxing": "Cu, Cu at 1.8 Å", "bare_work_function_eV": 4.6}, "film": {"formula": "FePt", "space_group": "P4/mmm", "lattice_lengths_A": [2.727, 2.727, 3.709], "face": "(001)", "cells_in_the_ending": 1, "outer_planes_before_relaxing": "Fe, Pt at 1.9 Å", "on_the_relaxed_bare_face": "each element's outermost atom lies at a depth of 0.0 Å for Fe and 1.7 Å for Pt", "note": "The lattice lengths are the unstrained crystal's, and the bare levels the strained film's.", "bare_work_function_eV": 4.38}, "fit": "4 cells of FePt(001) on 5 of Cu(100), with [010] along [01-3], in 31.9 Å² and 67 atoms; the film is strained by +3.5% and +3.5% in the plane and −3.8% along its normal", "values": {"work_of_separation_J_per_m2": 3.72, "shortest_distance_across_A": 2.39, "contact_potential_eV": -0.22}, "standard_errors": {}, "definitions": {"work_of_separation_J_per_m2": "The energy to part the interface into two relaxed slabs, with the film still strained.", "shortest_distance_across_A": "The shortest distance between an atom of the substrate and one of the film.", "contact_potential_eV": "The film's work function less the substrate's, on the bare faces that join."}, "search": ["the learned potential PET-MAD, with D3's dispersion, relaxed 32 placings of 2 pairs of endings, and has a work of separation of 4.33 J/m² for this one", "FePt ends, before relaxing and in one cell of its face, in Fe, Pt at 1.9 Å", "the potential has no spin, and was given Cr in place of Fe", "in the search, ferromagnetic FePt kept its bulk's structure throughout"], "other_endings": ["in the same DFT with FePt ending in Pt, Fe at 1.9 Å, which ranks 0.14 J/m² behind: contact potential +0.57 eV and work of separation 3.47 J/m², with a bare work function of 5.17 eV for FePt and Pt–Cu nearest across (its joined cell's furthest atom, of Cu, moved 0.21 Å)"], "bonding": "shortest distance across 2.39 Å (Fe–Cu, the film's atom first); contacts within 1.17 times their covalent radii and 0.7 Å of both atoms' shortest: Fe–Cu 50.2 per nm² at 2.39–3.01 Å", "structure": {"cell_A": [[2.524, 5.048, 0.0], [-5.048, 2.524, 0.0], [0.0, 0.0, 38.4]], "symbols": "Cu Cu Cu Cu Cu Cu Cu Cu Cu Cu Cu Cu Cu Cu Cu Cu Cu Cu Cu Cu Cu Cu Cu Cu Cu Cu Cu Cu Cu Cu Cu Cu Cu Cu Cu Pt Fe Pt Fe Pt Fe Pt Fe Pt Fe Pt Fe Pt Fe Pt Fe Pt Fe Pt Fe Pt Fe Pt Fe Pt Fe Pt Fe Pt Fe Pt Fe", "substrate_atoms": 35, "positions_from_the_learned_potential_A": [[-2.52, 2.52, 6.69], [-1.26, 3.78, 8.41], [-2.52, 2.52, 10.19], [-1.26, 3.79, 11.94], [-2.56, 2.52, 13.69], [-1.29, 3.71, 15.41], [-3.05, 2.15, 17.54], [-2.52, 5.05, 6.69], [-1.26, 6.31, 8.41], [-2.52, 5.05, 10.19], [-1.26, 6.31, 11.94], [-2.52, 5.02, 13.69], [-1.34, 6.34, 15.42], [-2.14, 4.5, 17.55], [-2.52, 7.57, 6.69], [-3.79, 3.78, 8.41], [-5.05, 2.52, 10.19], [-3.79, 3.79, 11.94], [-0.0, 0.03, 13.69], [-3.78, 3.78, 15.65], [-0.35, 0.53, 17.54], [0.0, 2.52, 6.69], [1.26, 3.78, 8.41], [0.0, 2.52, 10.19], [1.26, 3.79, 11.94], [0.03, 2.52, 13.69], [1.34, 3.75, 15.41], [0.56, 2.89, 17.54], [0.0, 5.05, 6.69], [-1.26, 1.26, 8.41], [0.0, 5.05, 10.19], [-1.26, 1.26, 11.94], [0.0, 5.05, 13.72], [-1.23, 1.34, 15.42], [0.01, 5.04, 16.85], [-1.88, 4.41, 31.71], [-3.77, 3.78, 29.92], [-1.88, 4.41, 28.14], [-3.77, 3.78, 26.36], [-1.88, 4.41, 24.57], [-3.77, 3.78, 22.79], [-1.88, 4.41, 21.0], [-3.77, 3.78, 19.22], [-3.14, 1.88, 31.71], [-2.51, 6.3, 29.92], [-3.14, 1.88, 28.14], [-2.51, 6.3, 26.36], [-3.14, 1.88, 24.57], [-2.51, 6.3, 22.79], [-3.14, 1.88, 21.0], [-2.51, 6.3, 19.22], [0.65, 3.15, 31.71], [-1.25, 2.51, 29.92], [0.65, 3.15, 28.14], [-1.25, 2.51, 26.36], [0.65, 3.15, 24.57], [-1.25, 2.51, 22.79], [0.65, 3.15, 21.0], [-1.25, 2.51, 19.22], [-0.62, 0.62, 31.71], [0.02, 5.04, 29.92], [-0.62, 0.62, 28.14], [0.02, 5.04, 26.36], [-0.62, 0.62, 24.57], [0.02, 5.04, 22.79], [-0.62, 0.62, 21.0], [0.02, 5.04, 19.22]], "relaxed_positions_A": [[-2.52, 2.52, 6.69], [-1.26, 3.78, 8.41], [-2.52, 2.52, 10.19], [-1.26, 3.79, 11.94], [-2.52, 2.52, 13.73], [-1.26, 3.79, 15.51], [-2.49, 2.48, 17.25], [-2.52, 5.05, 6.69], [-1.26, 6.31, 8.41], [-2.52, 5.05, 10.19], [-1.26, 6.31, 11.94], [-2.53, 5.04, 13.73], [-1.29, 6.32, 15.5], [-2.57, 5.0, 17.25], [-2.52, 7.57, 6.69], [-3.79, 3.78, 8.41], [-5.05, 2.52, 10.19], [-3.79, 3.79, 11.94], [-0.0, 0.0, 13.7], [-3.8, 3.76, 15.5], [-0.01, 0.01, 17.4], [0.0, 2.52, 6.69], [1.26, 3.78, 8.41], [0.0, 2.52, 10.19], [1.26, 3.79, 11.94], [0.0, 2.53, 13.73], [1.27, 3.81, 15.5], [0.05, 2.58, 17.25], [0.0, 5.05, 6.69], [-1.26, 1.26, 8.41], [0.0, 5.05, 10.19], [-1.26, 1.26, 11.94], [-0.01, 5.05, 13.73], [-1.24, 1.26, 15.5], [-0.05, 5.1, 17.25], [-1.26, 3.79, 31.74], [-3.16, 3.16, 29.95], [-1.26, 3.79, 28.17], [-3.16, 3.16, 26.39], [-1.26, 3.79, 24.6], [-3.12, 3.14, 22.82], [-1.26, 3.79, 20.84], [-3.39, 3.52, 19.21], [-2.53, 1.27, 31.74], [-1.89, 5.68, 29.95], [-2.53, 1.27, 28.17], [-1.89, 5.68, 26.39], [-2.53, 1.27, 24.6], [-1.91, 5.65, 22.82], [-2.52, 1.27, 21.15], [-1.54, 5.9, 19.22], [1.26, 2.53, 31.74], [-0.63, 1.9, 29.95], [1.26, 2.53, 28.17], [-0.63, 1.9, 26.39], [1.26, 2.53, 24.6], [-0.62, 1.93, 22.82], [1.26, 2.53, 21.15], [-0.99, 1.69, 19.21], [-0.0, 0.01, 31.74], [0.63, 4.42, 29.95], [-0.0, 0.01, 28.17], [0.63, 4.42, 26.39], [-0.0, 0.01, 24.6], [0.6, 4.44, 22.82], [-0.0, 0.01, 21.03], [0.86, 4.07, 19.22]], "largest_force_eV_per_A": 0.066}, "run_times": ["structure search with the learned potential PET-MAD and D3 (67 atoms): 124 s on 16 vCPUs (AMD EPYC).", "r²SCAN+rVV10 relaxation of a slab in our DFT code, 7 runs (32 to 67 atoms): 31 to 2,237 s each on 16 vCPUs (AMD EPYC, Intel Xeon).", "r²SCAN+rVV10 single point of a slab in our DFT code, 5 runs (32 to 67 atoms): 11 to 1,000 s each on 16 vCPUs (AMD EPYC)."]}